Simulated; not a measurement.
{"formula": "Ba3PdSn3", "space_group": "C2/m", "property": "orbital make-up of the electronic states", "method": {"name": "r²SCAN, with Löwdin's projections of the states", "program": "our DFT code", "known_error": "In our tests on 61 crystals, our DFT code and VASP agreed within 0.05 eV on a centre and 1 point on a share nine times in ten, but another choice of orbitals often changes a share by 10 to 60% of itself, and typically moves a centre by 0.1 eV, or by 0.3 for an early metal's d and 0.7 for a metal's p."}, "notes": ["Our DFT code projects the states on free atoms' orbitals, made orthogonal by Löwdin's method, and our own script averages over energy, so counts and shares are approximate.", "A shell's centre is the mean energy of the middle 80% of its filled states, over all its element's atoms, and its marks are the means around their 10% and 90% points. Its count includes its share of the bonds, so a formally empty shell has one too.", "Energies are from the Fermi level, and states are counted down to −12 eV, or −17 for Ba 5p, Sn 5s and Sn 5p. A shell may have gaps between its marks, so its centre is a mean and needn't be a level. Weight in a distant band can pull a mark far out, and the centre too.", "Densities of states are of both spins, and are converged to about 5%, except beside narrow peaks and in dips. Those at the Fermi level are averaged over about 0.1 eV, so beside a steep edge they take in its tail.", "The rest of the states lies in shells that aren't named, such as most elements' outer s, or in no orbital, as between the atoms. Most metals' empty p shells aren't projected on, so their neighbours' counts and shares take in part of that weight.", "The empty d shell of Ba is projected on for the shares, and not for the counts.", "The d shell of Ba is wide enough to take in part of the neighbours' states, so its weight at the Fermi level can be too high.", "These states are calculated without spin–orbit coupling, which would split Ba 5p and Sn 5p."], "caution": "The crystal's structure or ground state is in some doubt; see the notes after the results.", "structure": {"cell": {"a": 12.488, "b": 4.909, "c": 16.505, "beta": 103.97}, "sites": [["Ba", "4i", -0.0194, 0, 0.3803], ["Ba", "4i", 0.1153, 0, 0.9217], ["Ba", "4i", 0.2158, 0, 0.2335], ["Pd", "4i", 0.3234, 0, 0.6205], ["Sn", "4i", 0.2863, 0, 0.4533], ["Sn", "4i", 0.4064, 0, 0.9243], ["Sn", "4i", 0.4874, 0, 0.7692]], "relaxed_in": "r²SCAN", "starting_structure": "a calculated one from the Alexandria database"}, "values": {"filled_shells": {"Ba 5p": {"electrons_per_atom": 6.0, "centre_eV": -13.96, "lower_mark_eV": -14.3, "upper_mark_eV": -13.7}, "Pd 4d": {"electrons_per_atom": 9.5, "centre_eV": -2.65, "lower_mark_eV": -3.4, "upper_mark_eV": -1.6}, "Sn 5s": {"electrons_per_atom": 1.6, "centre_eV": -6.95, "lower_mark_eV": -8.5, "upper_mark_eV": -3.9}, "Sn 5p": {"electrons_per_atom": 3.5, "centre_eV": -1.66, "lower_mark_eV": -5.1, "upper_mark_eV": -0.4}}, "states_at_the_fermi_level_per_eV_per_atom": 0.26, "mean_states_per_eV_per_atom_in_ranges_from_the_fermi_level": {"−1.5 to 0 eV": 0.72, "−0.3 to 0 eV": 0.38, "0 to 0.3 eV": 0.24, "0 to 1.5 eV": 0.61}, "shares_at_the_fermi_level_percent": {"Sn 5p": 45, "Ba 5d": 41, "Pd 4d": 8, "Sn 5s": 1, "the rest": 5}, "states_at_the_fermi_level_per_eV_per_atom_of_its_element": {"Ba 5d": 0.25, "Pd 4d": 0.14, "Sn 5s": 0.004, "Sn 5p": 0.27}}, "ground_state": {"method": "r²SCAN", "program": "our DFT code", "energy_above_hull_meV_per_atom": 70, "magnetic_order": "none"}, "notes_on_the_results": {"notes": ["Within 1.5 eV of the Fermi level the density of states, per eV and atom and averaged over about 0.1 eV, is highest (1.03) at −0.75 eV. Within 1.5 eV of the Fermi level it is lowest (0.21) at +0.35 eV.", "The remaining notes are on the crystal's structure and ground state.", "The crystal's relaxation moved far from the starting structure."]}, "run_times": {"this_property": ["Our DFT code, r²SCAN single point with density of states, 2 runs (14 atoms, 8×8×8 k-mesh, 15×15×15 k-mesh for the density of states): 4.8 to 13 min each on 16 vCPUs.", "Of these, the runs added for the analysis of the shells (methods run: r²SCAN) used 3.5 vCPU-hours.", "Of these, the runs added for the analysis of the Fermi level (methods run: r²SCAN) used 76 vCPU-minutes.", "A calculation may also rest on runs that weren't added for it."]}}